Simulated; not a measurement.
{"formula": "Li4Np3Se8", "space_group": "R-3m", "property": "a calculation that gave no result", "of": {"calculation": "an absorption spectrum", "settings": {"gap": "HSE06", "wavelength": 589, "thickness": 500}}, "method": {"name": "an absorption spectrum, for the crystal as relaxed in r²SCAN+rVV10", "program": "dft"}, "notes": ["The remaining notes are on the crystal's structure and ground state.", "A partly filled 5f shell has several states in r²SCAN, and a calculation can end in one that is up to 0.1 eV per atom above the lowest, with another gap and another ranking of the magnetic orders.", "The ground state's moments on neptunium are the spins alone, without the orbital moments that spin–orbit coupling brings. The real moments on neptunium, and their order, may be quite different, or they may vanish.", "With moments on an open 5f shell, the gap in r²SCAN+rVV10 was typically one to two thirds of HSE06's in our tests, both without spin–orbit coupling, which may narrow them.", "With spin–orbit coupling a gap in r²SCAN+rVV10 is usually too narrow, so it needn't be nearer the real one than the gap without.", "r²SCAN+rVV10 can choose the wrong magnetic order, or give one to a crystal that really has none."], "caution": "The crystal's structure or ground state is in some doubt; see the notes after the results.", "structure": {"cell": {"a": 8.151, "c": 20.183}, "sites": [["Li", "3a", 0, 0, 0], ["Li", "3b", 0, 0, 0.5], ["Li", "6c", 0, 0, 0.3665], ["Np", "9d", 0.5, 0, 0.5], ["Se", "6c", 0, 0, 0.2443], ["Se", "18h", 0.1637, 0.8363, 0.0885]], "relaxed_in": "r²SCAN+rVV10", "starting_structure": "a calculated one from the Alexandria database"}, "ground_state": {"method": "r²SCAN+rVV10", "program": "dft", "energy_above_hull_meV_per_atom": 74, "magnetic_order": "antiferromagnetic"}, "notes_on_the_results": {"notes": ["It was stopped before it finished.", "The remaining notes are on the crystal's structure and ground state.", "The ground state's band edges weren't searched for again with spin–orbit coupling, so its gap with that may be too wide."]}, "run_times": {"this_calculation": ["r²SCAN+rVV10 single point with independent-particle optics, unfinished (30 atoms, 64 k-points, 212 empty bands, spin-polarised): 5.0 h on 16 vCPUs (Intel Xeon)."]}}